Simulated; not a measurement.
{"formula": "FeAgZn4", "space_group": "P4/mmm", "property": "electric field gradients and quadrupole couplings", "method": {"name": "r²SCAN", "program": "dft", "known_error": "In our tests on 74 crystals, none a known magnet or with a U, 83 quadrupole couplings lay typically 10% from the measured ones, but small ones can be far off, and in four salts with nearly degenerate d orbitals Fe's Mössbauer splittings were mostly 1.6 to 3 times too large."}, "notes": ["The gradients are for atoms at rest. Vzz is the tensor's principal value of largest size. A coupling is the size of eQVzz/h, for the isotope's tabulated quadrupole moment Q (Stone, IAEA, INDC(NDS)-0833, 2021). A site's number counts its element's sites in the structure's order.", "The gradients are those of the magnetic state, whose order, uneven filling of the orbitals or slight distortion can give a site a gradient or an asymmetry that the structure's symmetry forbids. Where it makes a site's atoms differ, the largest is given. An NQR line leaves out the hyperfine field of that order, which would split it.", "The remaining notes are on the crystal's structure and ground state.", "r²SCAN puts the magnetic metals Cr, Fe and Co too low in energy beside many of their compounds, so one that has been made can seem unstable, most of all where that element is among its competing phases.", "r²SCAN can give a metal moments that are too large, or that the real one lacks, and can choose the wrong order."], "caution": "Some of these results are doubtful; see the notes after them.", "structure": {"cell": {"a": 2.726, "c": 11.372}, "sites": [["Fe", "1a", 0, 0, 0], ["Ag", "1d", 0.5, 0.5, 0.5], ["Zn", "2g", 0, 0, 0.3202], ["Zn", "2h", 0.5, 0.5, 0.1563]], "relaxed_in": "r²SCAN", "starting_structure": "a calculated one from the Alexandria database"}, "values": {"sites": {"Fe": {"Vzz_1e21_V_per_m2": 5.79, "asymmetry": 0.0}, "Ag": {"Vzz_1e21_V_per_m2": 3.55, "asymmetry": 0.0}, "Zn1": {"Vzz_1e21_V_per_m2": -0.18, "asymmetry": 0.0, "Vzz_axis": "along c", "isotope": "67Zn", "quadrupole_coupling_size_MHz": 0.533, "highest_NQR_line_MHz": 0.16}, "Zn2": {"Vzz_1e21_V_per_m2": -0.85, "asymmetry": 0.0, "Vzz_axis": "along c", "isotope": "67Zn", "quadrupole_coupling_size_MHz": 2.5, "highest_NQR_line_MHz": 0.75}}}, "ground_state": {"method": "r²SCAN", "program": "dft", "energy_above_hull_meV_per_atom": 41, "magnetic_order": "ferromagnetic", "kind_of_order_is_decided_in_this_method": false}, "notes_on_the_results": {"notes": ["At Zn1, a coarser mesh of k-points changes the gradient by 12%.", "At Zn2, a coarser mesh of k-points changes the gradient by 5%.", "At Fe and Ag, a coarser mesh of k-points may change the gradient by up to a quarter, or by 0.04 × 10²¹ V/m² where it is small.", "The remaining notes are on the crystal's structure and ground state.", "The magnetic order is undecided, since the lowest states are too close to rank with confidence."]}, "run_times": {"this_property": ["r²SCAN single point with electric field gradients, 2 runs (6 atoms, spin-polarised): 27 s (2,166 k-points) and 40 s (4,410 k-points) on 16 vCPUs (AMD EPYC)."]}}